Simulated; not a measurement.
{"formula": "RbNbB2O6", "space_group": "Pmn2_1", "property": "phonon spectrum", "method": {"name": "harmonic phonons by finite displacements in r²SCAN", "program": "Our DFT code for the forces and phonopy 4.13 for the interpolation, with our own scripts for the force constants and sums", "known_error": "In our tests of r²SCAN, 11 of 136 crystals with a measured structure had an imaginary mode, and in 7 crystals whose lowest mode was at 20i to 73i cm⁻¹, VASP's lay within 9 cm⁻¹ of it."}, "notes": ["The force constants are from frozen waves at 9 distinct wavevectors, on a superlattice that is at least 15 Å across.", "The LO–TO splitting is from Born charges and ε∞ found by perturbation theory in our DFT code with r²SCAN.", "The optical frequencies at Γ are without the shift of the longitudinal modes.", "The zone's boundary is listed only where a wave doubles the cell.", "The dispersion's lines are in the reciprocal axes of the conventional cell, and run from Γ up to the wave that doubles the primitive cell. A point with * is interpolated, which is least sure for the lowest branches, and can make a real mode imaginary. At ζ = 0 the longitudinal modes have their shift for that direction. A mode with * that lies below the lowest calculated one may be the interpolation's own error.", "A negative frequency is an imaginary one.", "Wavevectors q are in the reciprocal axes of the conventional cell.", "The remaining notes are on the crystal's structure and ground state.", "In a wide-gap oxide of Ti, V, Nb, Ta, Mo or W, the gap in r²SCAN is typically 0 to 15% below the measured edge of absorption, by our tests."], "caution": "Some of these results are doubtful; see the notes after them.", "values": {"has_imaginary_modes": true, "most_imaginary_frequency_cm-1": -42, "most_imaginary_at": "q = (0, 1/2, 0)", "highest_frequency_cm-1": 1529, "optical_frequencies_at_gamma_cm-1": [16, 48, 52, 71, 72, 75, 78, 107, 120, 121, 156, 170, 170, 179, 186, 206, 206, 231, 241, 247, 252, 277, 280, 284, 296, 309, 326, 335, 345, 359, 392, 528, 529, 550, 579, 638, 650, 671, 671, 680, 686, 694, 700, 726, 730, 931, 935, 1065, 1076, 1197, 1201, 1302, 1310, 1323, 1353, 1363, 1516], "highest_longitudinal_frequency_at_gamma_cm-1": 1529, "frequencies_at_zone_boundary_cm-1": {"q = (0, 1/2, 0)": [-42, -25, 29, 52, 55, 55, 60, 71, 82, 87, 88, 93, 100, 120, 149, 160, 188, 189, 218, 222, 241, 243, 282, 289, 309, 310, 315, 332, 339, 341, 350, 356, 364, 384, 524, 527, 547, 564, 634, 645, 688, 689, 714, 715, 723, 729, 904, 910, 916, 956, 1063, 1072, 1190, 1194, 1296, 1310, 1323, 1324, 1344, 1436], "q = (1/2, 1/2, 1/2)": [-34, -34, 51, 51, 59, 59, 66, 66, 87, 87, 118, 118, 139, 139, 175, 175, 192, 192, 207, 207, 251, 251, 282, 282, 300, 300, 323, 323, 340, 340, 347, 347, 368, 368, 515, 515, 562, 562, 646, 646, 689, 689, 713, 713, 723, 723, 906, 906, 918, 918, 1078, 1078, 1213, 1213, 1316, 1316, 1324, 1324, 1380, 1380], "q = (0, 1/2, 1/2)": [26, 26, 47, 47, 59, 59, 66, 66, 84, 84, 98, 98, 135, 135, 150, 150, 174, 174, 222, 222, 227, 227, 290, 290, 311, 311, 313, 313, 348, 348, 350, 350, 381, 381, 535, 535, 547, 547, 640, 640, 688, 688, 715, 715, 726, 726, 910, 910, 929, 929, 1068, 1068, 1192, 1192, 1303, 1303, 1325, 1325, 1395, 1395], "q = (1/2, 1/2, 0)": [28, 28, 57, 57, 67, 67, 72, 72, 83, 83, 123, 123, 146, 146, 166, 166, 200, 200, 208, 208, 229, 229, 286, 286, 302, 302, 320, 320, 337, 337, 353, 353, 365, 365, 529, 529, 554, 554, 645, 645, 689, 689, 714, 714, 723, 723, 907, 907, 917, 917, 1078, 1078, 1215, 1215, 1308, 1308, 1321, 1321, 1386, 1386], "q = (0, 0, 1/2)": [33, 33, 47, 47, 51, 51, 73, 73, 80, 80, 114, 114, 153, 153, 160, 160, 175, 175, 226, 226, 227, 227, 243, 243, 275, 275, 292, 292, 329, 329, 331, 331, 418, 418, 538, 538, 577, 577, 645, 645, 671, 671, 683, 683, 701, 701, 729, 729, 934, 934, 1071, 1071, 1199, 1199, 1306, 1306, 1357, 1357, 1504, 1504], "q = (1/2, 0, 0)": [39, 39, 46, 46, 67, 67, 72, 72, 109, 109, 120, 120, 160, 160, 175, 175, 193, 193, 216, 216, 235, 235, 255, 255, 271, 271, 285, 285, 317, 317, 339, 339, 374, 374, 535, 535, 565, 565, 663, 663, 672, 672, 687, 687, 698, 698, 725, 725, 922, 922, 1079, 1079, 1242, 1242, 1310, 1310, 1359, 1359, 1468, 1468], "q = (1/2, 0, 1/2)": [43, 43, 62, 62, 66, 66, 77, 77, 82, 82, 111, 111, 171, 171, 177, 177, 189, 189, 202, 202, 247, 247, 257, 257, 264, 264, 288, 288, 321, 321, 344, 344, 367, 367, 519, 519, 570, 570, 662, 662, 673, 673, 687, 687, 697, 697, 725, 725, 923, 923, 1080, 1080, 1233, 1233, 1317, 1317, 1359, 1359, 1464, 1464]}, "dispersion_cm-1": {"(ζ, 0, 0)": {"ζ = 0": [0, 0, 0, 16, 48, 52, 71, 72, 78, 86, 107, 120, 121, 156, 170, 170, 179, 188, 206, 206, 231, 241, 247, 252, 277, 280, 296, 309, 309, 335, 345, 359, 370, 392, 528, 550, 557, 579, 650, 661, 671, 673, 680, 686, 694, 700, 726, 730, 931, 935, 1065, 1082, 1201, 1265, 1302, 1323, 1353, 1363, 1432, 1516], "ζ = 1/4*": [21, 37, 45, 51, 62, 63, 71, 74, 85, 101, 108, 130, 132, 153, 163, 181, 185, 186, 207, 218, 230, 239, 244, 257, 274, 274, 293, 305, 312, 329, 334, 356, 372, 380, 527, 548, 563, 570, 659, 661, 671, 672, 683, 687, 696, 699, 726, 727, 927, 928, 1071, 1082, 1216, 1259, 1303, 1318, 1354, 1363, 1441, 1501], "ζ = 1/2": [39, 39, 46, 46, 67, 67, 72, 72, 109, 109, 120, 120, 160, 160, 175, 175, 193, 193, 216, 216, 235, 235, 255, 255, 271, 271, 285, 285, 317, 317, 339, 339, 374, 374, 535, 535, 565, 565, 663, 663, 672, 672, 687, 687, 698, 698, 725, 725, 922, 922, 1079, 1079, 1242, 1242, 1310, 1310, 1359, 1359, 1468, 1468]}, "(0, ζ, 0)": {"ζ = 0": [0, 0, 0, 16, 48, 57, 71, 75, 75, 78, 107, 121, 121, 156, 169, 170, 179, 186, 206, 206, 234, 241, 247, 277, 279, 284, 288, 296, 309, 326, 335, 345, 359, 392, 528, 529, 550, 582, 638, 650, 671, 671, 686, 694, 700, 726, 726, 867, 931, 935, 1065, 1076, 1197, 1201, 1302, 1310, 1323, 1353, 1363, 1529], "ζ = 1/4*": [15, 29, 34, 57, 59, 61, 69, 72, 75, 97, 98, 113, 141, 146, 146, 154, 162, 193, 197, 220, 241, 243, 269, 280, 290, 300, 304, 321, 325, 327, 343, 346, 358, 384, 526, 529, 548, 566, 636, 647, 680, 681, 706, 708, 722, 728, 838, 901, 925, 943, 1064, 1075, 1196, 1198, 1299, 1309, 1324, 1337, 1352, 1476], "ζ = 5/12*": [-43, -16, 44, 46, 53, 59, 59, 76, 81, 84, 88, 99, 109, 121, 148, 160, 186, 189, 219, 220, 242, 243, 281, 290, 306, 308, 317, 326, 337, 339, 349, 354, 363, 383, 524, 527, 547, 564, 634, 645, 687, 688, 713, 714, 723, 729, 898, 910, 917, 955, 1063, 1073, 1191, 1194, 1296, 1310, 1323, 1326, 1345, 1441], "ζ = 1/2": [-42, -25, 29, 52, 55, 55, 60, 71, 82, 87, 88, 93, 100, 120, 149, 160, 188, 189, 218, 222, 241, 243, 282, 289, 309, 310, 315, 332, 339, 341, 350, 356, 364, 384, 524, 527, 547, 564, 634, 645, 688, 689, 714, 715, 723, 729, 904, 910, 916, 956, 1063, 1072, 1190, 1194, 1296, 1310, 1323, 1324, 1344, 1436]}, "(0, 0, ζ)": {"ζ = 0": [0, 0, 0, 16, 49, 52, 71, 72, 75, 85, 108, 120, 121, 156, 169, 170, 179, 186, 206, 206, 231, 242, 247, 252, 277, 280, 284, 296, 320, 326, 335, 359, 392, 426, 529, 550, 577, 579, 638, 650, 671, 671, 680, 687, 700, 701, 729, 730, 932, 935, 1065, 1076, 1197, 1201, 1302, 1310, 1353, 1363, 1492, 1516], "ζ = 1/4*": [17, 33, 35, 36, 48, 52, 73, 74, 77, 77, 110, 118, 134, 157, 165, 166, 177, 181, 212, 213, 231, 241, 241, 249, 276, 278, 287, 295, 322, 327, 334, 345, 404, 424, 531, 546, 577, 578, 640, 649, 671, 671, 681, 686, 700, 701, 729, 730, 933, 934, 1067, 1074, 1198, 1200, 1303, 1309, 1354, 1361, 1495, 1513], "ζ = 1/2": [33, 33, 47, 47, 51, 51, 73, 73, 80, 80, 114, 114, 153, 153, 160, 160, 175, 175, 226, 226, 227, 227, 243, 243, 275, 275, 292, 292, 329, 329, 331, 331, 418, 418, 538, 538, 577, 577, 645, 645, 671, 671, 683, 683, 701, 701, 729, 729, 934, 934, 1071, 1071, 1199, 1199, 1306, 1306, 1357, 1357, 1504, 1504]}}, "density_of_states": {"bin_width_cm-1": 100, "percent_of_modes": [16, 14, 13, 13, 0, 7, 8, 7, 1, 4, 3, 1, 3, 8, 2, 0], "percent_imaginary": 0.4}, "mean_frequency_cm-1": null, "zero_point_energy_meV_per_atom": null, "vibrational_entropy_J_per_K_mol_atoms": null, "isochoric_heat_capacity_J_per_K_mol_atoms": null}, "structure": {"cell": {"a": 7.482, "b": 3.971, "c": 9.471}, "sites": [["Rb", "2a", 0, 0.0467, 0], ["Nb", "2a", 0, 0.3229, 0.3962], ["B", "4b", 0.1652, 0.5172, 0.6837], ["O", "2a", 0, 0.5483, 0.7515], ["O", "2a", 0, 0.8714, 0.3972], ["O", "4b", 0.1811, 0.3862, 0.5525], ["O", "4b", 0.1906, 0.368, 0.2555]], "relaxed_in": "r²SCAN", "starting_structure": "a calculated one from the Materials Cloud three-dimensional crystals database, as copied in the data set Massive Atomic Diversity"}, "ground_state": {"method": "r²SCAN", "program": "our DFT code", "energy_above_hull_meV_per_atom": 0, "magnetic_order": "none"}, "notes_on_the_results": {"notes": ["There are imaginary modes at 2 of the 9 wavevectors that were calculated. The lowest calculated mode is 42i cm⁻¹ at q = (0, 1/2, 0). It has 87% of its kinetic energy on O. O moves furthest. So the crystal would distort at 0 K, unless zero-point motion prevents it. Heat can make such a structure stable, which harmonic phonons can't show.", "The sums over the modes don't count as values, since they need every mode to be real. With every imaginary mode, which is 0.4% of all, taken as a real one of the same size, the sums over the zone give a mean frequency of 508 cm⁻¹, a zero-point energy of 94.5 meV per atom, and at 298 K an entropy of 20.0 and a heat capacity of 16.1 J/(K·mol of atoms). The lowest gap in the spectrum runs from 426 to 515 cm⁻¹."]}, "run_times": {"this_property": ["Our DFT code, r²SCAN single point, 35 runs (20 atoms, 48 k-points): 20 to 31 s each on 4 vCPUs (Intel Xeon), summing to 15 min.", "Our DFT code, r²SCAN single point, 171 runs: from 8 s (40 atoms, 24 k-points) to 60 s (80 atoms, 12 k-points) on 16 vCPUs, summing to 71 min.", "Our DFT code, r²SCAN DFPT permittivity and Born charges with their ground state (20 atoms, 36 k-points, further k-points of its own for the field's response): 21 s on 16 vCPUs (AMD EPYC).", "phonopy, phonon spectrum and thermal properties from given force constants (20 atoms): 6 s on 4 vCPUs (AMD EPYC).", "phonopy, phonon density of states from given force constants (20 atoms): 3 s on 4 vCPUs (AMD EPYC).", "phonopy, phonon dispersion from given force constants (20 atoms): 3 s on 4 vCPUs (AMD EPYC).", "Together these used 20 vCPU-hours."]}}